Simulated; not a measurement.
{"material": "monolayer ZrNCl on As(01-12)", "family": "contacts to monolayer semiconductors", "design": {"channel": "ZrNCl", "contact": "As", "face": "(01-12)"}, "system": "monolayer ZrNCl on As(01-12)", "channel": "ZrNCl", "contact": "As", "contact_structure": "arsenic type", "contact_face": "(01-12)", "method": "One unstrained sheet on a slab of the contact, relaxed in r²SCAN+rVV10 by our DFT code, with 0.1 eV of Gaussian smearing, from a structure that the learned potential PET-MAD had chosen and relaxed. The free sheet's HSE06 band edges, with spin–orbit shifts from r²SCAN in VASP, are placed by the electrostatic potential at the sheet's innermost atoms. The values are the cells' weighted mean.", "check_against_measurements": {"summary": "Against published spectra of 18 monolayers on clean conductors (such as those of Bruix et al.), hole barriers were 0.20 eV off (root mean square, and 0.64 at worst), and the change from one channel to another 0.13 eV off, while three monolayer transistors' electron barriers (Xing et al. and Liu et al.) were 0.16 to 0.63 eV under the calculated ones. The change from one contact to another is much less sure: in those spectra it was 0.23 eV off, no better than predicting no change (0.20), and in devices, mostly of thicker flakes that were calculated as one sheet, it was 0.34 eV off against 0.42, a gain that rests on one laboratory's series, with only 5 of 14 large calculated changes measured at half their size or more. One more measured contact gave no result, as its relaxation didn't settle. A later comparison, with one spectrum each of MoSSe, WSSe, PtTe₂, phosphorene, arsenene and PbI₂ (such as that of Sakano et al.), was worse: their hole barriers were 0.38 eV off (0.73 for phosphorene), and a change of channel 0.41 eV, against 0.73 for predicting none. Beyond those, only the dichalcogenides of Mo and W, PtSe₂, InSe and GaSe were compared. The other properties, the metallic compounds and most of the other contacts weren't.", "properties": {"electron barrier": {"bar": "missed, with an error of 0.23 eV in a change of contact in spectra, against 0.20 for predicting no change, though it met the bar in devices and, over all the spectra, for a change of channel", "least_change_taken_as_resolved": "0.45 eV"}, "hole barrier": {"bar": "missed, with an error of 0.23 eV in a change of contact in spectra, against 0.20 for predicting no change, though it met the bar in devices and, over all the spectra, for a change of channel", "least_change_taken_as_resolved": "0.45 eV"}}, "failed": {"a barrier's change between two contacts, against spectra": "an error in a change of 0.23 eV, against a bar of 0.40 and 0.20 for predicting no change, though it beat that against devices"}}, "limits": "This is an ideal, clean and static contact to an undoped sheet, unlike a metal that is evaporated straight onto one. The free sheet's edges are moved rigidly, which leaves out the contact's screening of the gap and the mixing of their states. Barriers read from transistors can be far lower. Only pure Fe, Co and Ni have spin, and no charge density wave is looked for, though a contact's free top layer can relax into one. The sheet can shift one thin slab's work function by up to about 0.3 eV.", "definitions": "The electron barrier is the sheet's conduction edge less the Fermi level, and the hole barrier the Fermi level less its valence edge. The spacing is between the two facing planes of atoms. The work of separation parts the two without letting either relax.", "free_sheet": {"structure": "β", "lattice_A": [3.604, 3.604], "ionisation_energy_eV": 7.379, "electron_affinity_eV": 4.498}, "values": {"electron_barrier_eV": 0.222, "hole_barrier_eV": 2.659, "work_function_of_slab_underside_eV": 4.606, "vacuum_level_change_on_adding_sheet_eV": 0.149, "rigid_work_of_separation_J_per_m2": 0.272, "spacing_between_outer_planes_A": 3.41}, "cells": [{"contact_thickness": "8 planes", "contact_strains": [-0.0082, -0.0413], "area_A2": 44.99, "weight": 0.5, "values": {"electron_barrier_eV": 0.207, "hole_barrier_eV": 2.674, "work_function_of_slab_underside_eV": 4.482, "vacuum_level_change_on_adding_sheet_eV": 0.263, "rigid_work_of_separation_J_per_m2": 0.275, "spacing_between_outer_planes_A": 3.416}, "largest_force_eV_per_A": 0.015, "structure_from_learned_potential": {"cell_A": [[3.604, 0.0, 0.0], [0.0, 12.483, 0.0], [0.0, 0.0, 31.922]], "symbols": ["Zr", "Zr", "N", "N", "Cl", "Cl", "Zr", "Zr", "N", "N", "Cl", "Cl", "Zr", "Zr", "N", "N", "Cl", "Cl", "Zr", "Zr", "N", "N", "Cl", "Cl", "As", "As", "As", "As", "As", "As", "As", "As", "As", "As", "As", "As", "As", "As", "As", "As", "As", "As", "As", "As", "As", "As", "As", "As"], "positions_A": [[3.653, 0.176, 23.121], [5.453, 1.214, 20.503], [3.652, 0.173, 20.94], [5.454, 1.213, 22.66], [3.649, 2.254, 24.919], [3.652, 2.255, 18.663], [5.454, 3.294, 23.117], [7.255, 4.333, 20.501], [5.454, 3.293, 20.937], [7.256, 4.332, 22.658], [5.451, 5.371, 24.919], [5.453, 5.372, 18.666], [3.654, 6.413, 23.119], [5.454, 7.452, 20.507], [3.654, 6.412, 20.94], [5.456, 7.453, 22.662], [3.65, 8.493, 24.922], [3.653, 8.494, 18.678], [5.454, 9.536, 23.122], [7.254, 10.576, 20.51], [5.454, 9.535, 20.943], [7.256, 10.575, 22.664], [5.451, 11.618, 24.922], [5.451, 11.62, 18.674], [-0.0, 8.752, 15.254], [-0.001, 4.567, 15.275], [-0.001, 0.387, 15.279], [1.802, 2.914, 15.274], [1.802, 11.212, 15.259], [1.802, 7.092, 15.273], [1.802, 6.652, 12.816], [1.802, 2.491, 12.816], [1.802, 10.813, 12.816], [0.0, 0.853, 12.804], [0.0, 9.176, 12.804], [0.0, 5.014, 12.804], [3.604, 4.982, 9.556], [3.604, 0.821, 9.556], [3.604, 9.143, 9.556], [1.802, 11.667, 9.547], [1.802, 7.506, 9.547], [1.802, 3.344, 9.547], [1.802, 3.312, 7.118], [1.802, 11.634, 7.118], [1.802, 7.473, 7.118], [3.604, 9.996, 7.0], [3.604, 5.835, 7.0], [3.604, 1.674, 7.0]]}, "structure_after_dft": {"cell_A": [[3.604, 0.0, 0.0], [0.0, 12.483, 0.0], [0.0, 0.0, 31.922]], "symbols": ["Zr", "Zr", "N", "N", "Cl", "Cl", "Zr", "Zr", "N", "N", "Cl", "Cl", "Zr", "Zr", "N", "N", "Cl", "Cl", "Zr", "Zr", "N", "N", "Cl", "Cl", "As", "As", "As", "As", "As", "As", "As", "As", "As", "As", "As", "As", "As", "As", "As", "As", "As", "As", "As", "As", "As", "As", "As", "As"], "positions_A": [[3.655, 0.176, 23.082], [5.457, 1.216, 20.464], [3.655, 0.175, 20.91], [5.457, 1.217, 22.627], [3.655, 2.256, 24.884], [3.654, 2.253, 18.638], [5.456, 3.295, 23.078], [7.258, 4.336, 20.459], [5.456, 3.295, 20.904], [7.258, 4.335, 22.624], [5.456, 5.374, 24.884], [5.456, 5.376, 18.639], [3.655, 6.413, 23.081], [5.457, 7.456, 20.469], [3.655, 6.414, 20.908], [5.457, 7.455, 22.63], [3.655, 8.495, 24.887], [3.656, 8.497, 18.656], [5.457, 9.536, 23.084], [7.259, 10.578, 20.473], [5.457, 9.536, 20.913], [7.259, 10.579, 22.632], [5.457, 11.62, 24.886], [5.457, 11.618, 18.656], [-0.0, 8.727, 15.215], [0.001, 4.555, 15.24], [0.0, 0.388, 15.239], [1.803, 2.926, 15.245], [1.802, 11.241, 15.229], [1.802, 7.095, 15.241], [1.802, 6.652, 12.767], [1.802, 2.491, 12.767], [1.802, 10.813, 12.767], [0.0, 0.853, 12.71], [0.0, 9.176, 12.71], [0.0, 5.014, 12.71], [3.604, 4.982, 9.737], [3.604, 0.821, 9.737], [3.604, 9.143, 9.737], [1.802, 11.667, 9.735], [1.802, 7.506, 9.735], [1.802, 3.344, 9.735], [1.802, 3.312, 7.259], [1.802, 11.634, 7.259], [1.802, 7.473, 7.259], [3.604, 9.996, 7.076], [3.604, 5.835, 7.076], [3.604, 1.674, 7.076]]}}, {"contact_thickness": "10 planes", "contact_strains": [-0.0082, -0.0413], "area_A2": 44.99, "weight": 0.5, "values": {"electron_barrier_eV": 0.237, "hole_barrier_eV": 2.644, "work_function_of_slab_underside_eV": 4.731, "vacuum_level_change_on_adding_sheet_eV": 0.035, "rigid_work_of_separation_J_per_m2": 0.268, "spacing_between_outer_planes_A": 3.404}, "largest_force_eV_per_A": 0.029, "structure_from_learned_potential": {"cell_A": [[3.604, 0.0, 0.0], [0.0, 12.483, 0.0], [0.0, 0.0, 34.932]], "symbols": ["Zr", "Zr", "N", "N", "Cl", "Cl", "Zr", "Zr", "N", "N", "Cl", "Cl", "Zr", "Zr", "N", "N", "Cl", "Cl", "Zr", "Zr", "N", "N", "Cl", "Cl", "As", "As", "As", "As", "As", "As", "As", "As", "As", "As", "As", "As", "As", "As", "As", "As", "As", "As", "As", "As", "As", "As", "As", "As", "As", "As", "As", "As", "As", "As"], "positions_A": [[3.596, 0.035, 26.126], [5.396, 1.075, 23.507], [3.595, 0.034, 23.948], [5.397, 1.073, 25.666], [3.592, 2.112, 27.926], [3.597, 2.12, 21.677], [5.398, 3.154, 26.126], [7.199, 4.194, 23.509], [5.398, 3.154, 23.948], [7.2, 4.193, 25.669], [5.395, 5.232, 27.93], [5.397, 5.239, 21.681], [3.597, 6.274, 26.131], [5.397, 7.313, 23.517], [3.597, 6.272, 23.954], [5.398, 7.314, 25.673], [3.594, 8.356, 27.932], [3.595, 8.354, 21.696], [5.397, 9.397, 26.13], [7.198, 10.436, 23.514], [5.397, 9.395, 23.953], [7.198, 10.436, 25.67], [5.394, 11.478, 27.928], [5.395, 11.474, 21.684], [-0.002, 8.713, 18.219], [0.0, 4.517, 18.267], [-0.001, 0.344, 18.277], [1.803, 2.892, 18.165], [1.802, 11.202, 18.152], [1.801, 7.075, 18.163], [1.802, 6.652, 15.663], [1.802, 2.491, 15.663], [1.802, 10.813, 15.663], [0.0, 0.853, 15.663], [0.0, 9.176, 15.663], [0.0, 5.014, 15.663], [3.604, 4.982, 12.738], [3.604, 0.821, 12.738], [3.604, 9.143, 12.738], [1.802, 11.667, 12.556], [1.802, 7.506, 12.556], [1.802, 3.344, 12.556], [1.802, 3.312, 9.903], [1.802, 11.634, 9.903], [1.802, 7.473, 9.903], [3.604, 9.996, 9.845], [3.604, 5.835, 9.845], [3.604, 1.674, 9.845], [0.0, 1.642, 7.278], [0.0, 9.964, 7.278], [0.0, 5.803, 7.278], [1.802, 8.326, 7.0], [1.802, 4.165, 7.0], [1.802, 0.004, 7.0]]}, "structure_after_dft": {"cell_A": [[3.604, 0.0, 0.0], [0.0, 12.483, 0.0], [0.0, 0.0, 34.932]], "symbols": ["Zr", "Zr", "N", "N", "Cl", "Cl", "Zr", "Zr", "N", "N", "Cl", "Cl", "Zr", "Zr", "N", "N", "Cl", "Cl", "Zr", "Zr", "N", "N", "Cl", "Cl", "As", "As", "As", "As", "As", "As", "As", "As", "As", "As", "As", "As", "As", "As", "As", "As", "As", "As", "As", "As", "As", "As", "As", "As", "As", "As", "As", "As", "As", "As"], "positions_A": [[3.598, 0.036, 26.057], [5.399, 1.076, 23.437], [3.598, 0.035, 23.884], [5.399, 1.075, 25.601], [3.598, 2.113, 27.861], [3.598, 2.119, 21.617], [5.4, 3.153, 26.056], [7.201, 4.195, 23.438], [5.4, 3.155, 23.884], [7.201, 4.193, 25.604], [5.399, 5.231, 27.864], [5.4, 5.24, 21.623], [3.598, 6.272, 26.062], [5.399, 7.314, 23.45], [3.598, 6.273, 23.893], [5.4, 7.315, 25.611], [3.598, 8.357, 27.866], [3.598, 8.351, 21.642], [5.399, 9.397, 26.063], [7.201, 10.436, 23.447], [5.399, 9.396, 23.893], [7.201, 10.438, 25.608], [5.399, 11.48, 27.863], [5.399, 11.471, 21.627], [0.0, 8.707, 18.201], [0.0, 4.533, 18.235], [0.0, 0.367, 18.234], [1.802, 2.908, 18.101], [1.802, 11.226, 18.088], [1.802, 7.076, 18.097], [1.802, 6.652, 15.617], [1.802, 2.491, 15.617], [1.802, 10.813, 15.617], [0.0, 0.853, 15.65], [0.0, 9.176, 15.65], [0.0, 5.014, 15.65], [3.604, 4.982, 12.854], [3.604, 0.821, 12.854], [3.604, 9.143, 12.854], [1.802, 11.667, 12.604], [1.802, 7.506, 12.604], [1.802, 3.344, 12.604], [1.802, 3.312, 9.95], [1.802, 11.634, 9.95], [1.802, 7.473, 9.95], [3.604, 9.996, 9.921], [3.604, 5.835, 9.921], [3.604, 1.674, 9.921], [0.0, 1.642, 7.434], [0.0, 9.964, 7.434], [0.0, 5.803, 7.434], [1.802, 8.326, 7.184], [1.802, 4.165, 7.184], [1.802, 0.004, 7.184]]}}], "notes_on_the_results": {"notes": ["in the slab's own method the sheet's conduction edge lies at −0.03 eV from the Fermi level, so with 0.1 eV of smearing electrons enter that band and hold the Fermi level there; the electron barrier uses HSE06's edge with its spin–orbit shift, which lies at +0.26 eV from that one"]}, "run_times": ["starting structure from the learned potential PET-MAD, 2 runs (48 to 54 atoms): 23 to 26 s each on 16 vCPUs (Intel Xeon).", "r²SCAN+rVV10 relaxation in our DFT code, 2 runs (48 to 54 atoms): 158 to 259 s each on 16 vCPUs (AMD EPYC).", "r²SCAN+rVV10 single point in our DFT code, 2 runs (48 to 54 atoms): 78 to 255 s each on 16 vCPUs (AMD EPYC, Intel Xeon).", "r²SCAN+rVV10 single points on the whole and its two parts in our DFT code, 2 runs (48 to 54 atoms): 297 to 353 s each on 16 vCPUs (AMD EPYC, Intel Xeon)."]}